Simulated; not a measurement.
{"material": "amorphous Zr₀.₈La₀.₂O₁.₉ on 4H-SiC", "family": "amorphous insulators on GaN and silicon carbide", "design": {"channel": "4H-SiC", "host": "Zr", "guest": "La", "share": 0.2, "nitrogen": 0}, "what": "one cell of amorphous Zr₀.₈La₀.₂O₁.₉", "formula": "La6Zr24O57", "method": "Quenched from the melt with the learned potential PET-MAD, which also gave the vibrations, and relaxed with its cell in r²SCAN (our DFT code). The gap with vibrations is from one snapshot, so its difference from the gap at rest is noisy. A gap is at Γ. It passes over one filled level for every 20 anions, and up to as many empty ones that are spread over fewer than ten atoms. The optical permittivity is from r²SCAN in VASP.", "check_against_measurements": {"summary": "Barriers for holes were compared with 18 photoemission values from three groups, mostly of simple oxides on GaN. A change of insulator within one group's values was 0.63 eV off, against 1.03 eV for predicting no change, but among the metal oxides alone it was hardly better than predicting no change. Barriers for electrons failed the same check (1.6 eV off, no better than no change), and oxynitrides, the interface's own dipole and the other properties are unchecked.", "properties": {"barrier for holes": {"bar": "missed, with an error in a change of 0.63 eV, where 0.5 was allowed and predicting no change gives 1.03", "least_change_taken_as_resolved": "0.65 eV"}}, "failed": {"barrier for electrons": "an error in a change of 1.63 eV, against a bar of 0.50 and 1.60 for predicting no change"}}, "known_limit": "Against 12 measured cases on GaN and SiC, ten of this method's conduction edges were within about 0.8 eV, as often high as low. MgO's was about 3 eV too low, and that of an oxide of Al and Ti 1.5 eV too high. So a change in the barrier for electrons between insulators was no better than predicting none.", "caveats": ["By our own rule, a cell is partly crystallised if its cations' strongest Bragg peak is over half a perfect crystal's. Glassy ones have 0.15 to 0.4 of it, and some lie between.", "The hybrid's gaps of these glasses can miss those of real films by about 2 eV either way. Silica's is 9.9 eV against a measured 8.9 (Afanas'ev and Stesmans, 2000), and MgO's barriers on GaN are 2.3 eV for holes and 0.1 for electrons, against a measured 1.2 and 2.8 (Supardan and colleagues, 2019)."], "quench_ps": 13.8, "partly_crystallised": false, "density_g_cm3": 5.367, "optical_permittivity_zz": 4.352, "gap_ev": {"r2scan": 4.301, "hse06": 5.369, "dielectric_dependent_pbe0": 5.945, "dielectric_dependent_pbe0_with_vibrations": 5.61}, "cations": {"La": {"anions_around": 7.5, "median_bond_angstrom": 2.55}, "Zr": {"anions_around": 6.083, "median_bond_angstrom": 2.107}}, "largest_force_left_ev_angstrom": 0.017, "structure_from_learned_potential": {"lattice_angstrom": [[10.665, 0.0, 0.0], [0.0, 10.665, 0.0], [0.0, 0.0, 10.665]], "sites_fractional": [["O", 0.6578, 0.8817, 0.1175], ["La", 0.8279, 0.804, 0.7338], ["O", 0.6344, 0.0283, 0.5103], ["O", 0.9957, 0.2722, 0.5978], ["Zr", 0.6481, 0.5405, 0.6448], ["O", 0.9193, 0.6531, 0.3058], ["O", 0.0082, 0.5044, 0.5627], ["O", 0.2761, 0.6235, 0.9256], ["Zr", 0.8239, 0.2198, 0.1738], ["O", 0.5237, 0.3404, 0.3254], ["Zr", 0.4019, 0.3924, 0.6639], ["Zr", 0.1663, 0.68, 0.7827], ["O", 0.4451, 0.1895, 0.6065], ["O", 0.0869, 0.6975, 0.1343], ["Zr", 0.4692, 0.6967, 0.8883], ["Zr", 0.0544, 0.6392, 0.4453], ["O", 0.1453, 0.0184, 0.4478], ["La", 0.8789, 0.8153, 0.138], ["O", 0.0218, 0.5596, 0.8111], ["O", 0.9553, 0.3632, 0.0504], ["O", 0.7614, 0.5975, 0.7876], ["O", 0.1605, 0.3677, 0.8774], ["La", 0.6023, 0.2686, 0.882], ["O", 0.5963, 0.3516, 0.6368], ["O", 0.7812, 0.2173, 0.5254], ["Zr", 0.5929, 0.2173, 0.4789], ["Zr", 0.3505, 0.689, 0.5359], ["O", 0.7054, 0.1221, 0.2979], ["O", 0.7486, 0.8642, 0.3588], ["O", 0.9184, 0.0023, 0.6025], ["O", 0.9863, 0.1203, 0.109], ["Zr", 0.2781, 0.1484, 0.5051], ["Zr", 0.8648, 0.1666, 0.7097], ["O", 0.6005, 0.8272, 0.8333], ["Zr", 0.7597, 0.6831, 0.4142], ["O", 0.6922, 0.4275, 0.0137], ["O", 0.8271, 0.3294, 0.8049], ["Zr", 0.8483, 0.4894, 0.9148], ["O", 0.9231, 0.7495, 0.5311], ["O", 0.2584, 0.0241, 0.6596], ["O", 0.4685, 0.542, 0.5471], ["O", 0.3857, 0.8358, 0.0041], ["O", 0.6328, 0.6228, 0.2803], ["Zr", 0.1027, 0.9308, 0.6189], ["O", 0.5091, 0.5375, 0.7898], ["O", 0.9596, 0.9505, 0.3004], ["O", 0.3647, 0.7592, 0.7315], ["O", 0.2245, 0.9493, 0.1711], ["Zr", 0.3462, 0.018, 0.0201], ["O", 0.2396, 0.3141, 0.5885], ["Zr", 0.0969, 0.4019, 0.696], ["Zr", 0.39, 0.2335, 0.2305], ["O", 0.7092, 0.0798, 0.7741], ["O", 0.4615, 0.0776, 0.1481], ["O", 0.0626, 0.8392, 0.7843], ["O", 0.4602, 0.3438, 0.0887], ["O", 0.4306, 0.8419, 0.4776], ["O", 0.8348, 0.8943, 0.9338], ["La", 0.4935, 0.961, 0.6747], ["Zr", 0.9076, 0.3637, 0.449], ["O", 0.2463, 0.5325, 0.6758], ["O", 0.7771, 0.3824, 0.2564], ["Zr", 0.0192, 0.5217, 0.163], ["Zr", 0.6675, 0.9724, 0.9594], ["La", 0.2868, 0.7097, 0.1638], ["Zr", 0.0733, 0.2273, 0.9718], ["O", 0.2412, 0.6486, 0.3812], ["Zr", 0.3247, 0.4411, 0.9841], ["O", 0.165, 0.7513, 0.5831], ["O", 0.467, 0.5815, 0.0589], ["O", 0.3951, 0.3294, 0.8384], ["Zr", 0.103, 0.0664, 0.2583], ["O", 0.4339, 0.1208, 0.3865], ["Zr", 0.6055, 0.466, 0.1826], ["O", 0.6671, 0.7195, 0.5803], ["O", 0.2066, 0.469, 0.1264], ["O", 0.2229, 0.215, 0.3202], ["O", 0.2418, 0.1822, 0.0524], ["La", 0.5505, 0.9357, 0.3066], ["Zr", 0.8308, 0.0342, 0.4211], ["O", 0.036, 0.4523, 0.3368], ["O", 0.0184, 0.1383, 0.8209], ["O", 0.7684, 0.4964, 0.497], ["O", 0.4829, 0.0569, 0.8921], ["O", 0.7171, 0.1493, 0.0333], ["O", 0.9399, 0.192, 0.3401], ["O", 0.8754, 0.6048, 0.0577]]}, "structure_after_r2scan": {"lattice_angstrom": [[10.752, 0.055, 0.053], [0.055, 10.616, -0.103], [0.053, -0.103, 10.667]], "sites_fractional": [["O", 0.659, 0.8816, 0.1163], ["La", 0.8293, 0.8009, 0.733], ["O", 0.637, 0.0258, 0.5098], ["O", 0.9971, 0.2715, 0.6037], ["Zr", 0.646, 0.5432, 0.6415], ["O", 0.9198, 0.6524, 0.3025], ["O", 0.0135, 0.5017, 0.5619], ["O", 0.2742, 0.6226, 0.9251], ["Zr", 0.8241, 0.2163, 0.1754], ["O", 0.5267, 0.339, 0.3283], ["Zr", 0.4043, 0.3938, 0.6627], ["Zr", 0.1653, 0.6816, 0.7842], ["O", 0.4491, 0.1895, 0.6082], ["O", 0.0829, 0.6985, 0.1312], ["Zr", 0.4656, 0.697, 0.8888], ["Zr", 0.0529, 0.6369, 0.4445], ["O", 0.1465, 0.0203, 0.4528], ["La", 0.8805, 0.8178, 0.136], ["O", 0.0227, 0.5608, 0.8098], ["O", 0.9528, 0.3631, 0.0457], ["O", 0.7635, 0.5951, 0.7817], ["O", 0.1596, 0.3645, 0.8764], ["La", 0.6013, 0.2684, 0.8817], ["O", 0.5972, 0.3531, 0.6336], ["O", 0.7834, 0.2148, 0.5296], ["Zr", 0.5964, 0.2163, 0.479], ["Zr", 0.3471, 0.6898, 0.5351], ["O", 0.7087, 0.1207, 0.3003], ["O", 0.752, 0.8623, 0.3551], ["O", 0.9203, 0.999, 0.6012], ["O", 0.9908, 0.121, 0.1113], ["Zr", 0.2837, 0.1455, 0.5072], ["Zr", 0.8648, 0.1641, 0.7112], ["O", 0.5994, 0.8247, 0.8345], ["Zr", 0.7604, 0.6814, 0.4116], ["O", 0.6853, 0.4369, 0.007], ["O", 0.8204, 0.3248, 0.8077], ["Zr", 0.8438, 0.489, 0.9132], ["O", 0.918, 0.7426, 0.5295], ["O", 0.2644, 0.0245, 0.6618], ["O", 0.4664, 0.5431, 0.5455], ["O", 0.3852, 0.8373, 0.0058], ["O", 0.6304, 0.6251, 0.2808], ["Zr", 0.1064, 0.9367, 0.6269], ["O", 0.5109, 0.5405, 0.7853], ["O", 0.9636, 0.9498, 0.3025], ["O", 0.3622, 0.7596, 0.7315], ["O", 0.2253, 0.9538, 0.172], ["Zr", 0.3476, 0.0213, 0.0212], ["O", 0.243, 0.3122, 0.5895], ["Zr", 0.1016, 0.4025, 0.697], ["Zr", 0.3928, 0.2355, 0.2355], ["O", 0.7106, 0.0751, 0.7741], ["O", 0.4623, 0.0787, 0.1491], ["O", 0.0632, 0.8423, 0.7877], ["O", 0.4576, 0.3467, 0.0932], ["O", 0.4298, 0.8397, 0.4756], ["O", 0.8335, 0.8942, 0.9331], ["La", 0.4977, 0.9588, 0.6745], ["Zr", 0.9118, 0.3609, 0.4559], ["O", 0.2467, 0.5335, 0.6742], ["O", 0.771, 0.3832, 0.2441], ["Zr", 0.0139, 0.5223, 0.1614], ["Zr", 0.6663, 0.9714, 0.9594], ["La", 0.28, 0.7152, 0.1633], ["Zr", 0.0734, 0.225, 0.9704], ["O", 0.2382, 0.6496, 0.38], ["Zr", 0.3217, 0.4411, 0.9879], ["O", 0.1609, 0.7536, 0.5843], ["O", 0.46, 0.584, 0.0583], ["O", 0.3964, 0.336, 0.8374], ["Zr", 0.1033, 0.069, 0.2642], ["O", 0.438, 0.1201, 0.3874], ["Zr", 0.6035, 0.4674, 0.1815], ["O", 0.6662, 0.721, 0.5778], ["O", 0.1997, 0.4694, 0.1261], ["O", 0.2267, 0.2139, 0.3248], ["O", 0.2432, 0.1855, 0.0476], ["La", 0.5529, 0.9326, 0.3066], ["Zr", 0.8323, 0.0309, 0.423], ["O", 0.0288, 0.4496, 0.3341], ["O", 0.0186, 0.1329, 0.8193], ["O", 0.7711, 0.495, 0.494], ["O", 0.4852, 0.058, 0.894], ["O", 0.717, 0.1504, 0.0351], ["O", 0.9399, 0.1923, 0.3429], ["O", 0.8734, 0.6067, 0.0554]]}, "run_times": ["r²SCAN and HSE06 on the channel's crystal in our DFT code (8 atoms): 8 s on 16 vCPUs (Intel Xeon).", "melt, quench and vibrations of the glass with PET-MAD, 6 runs (87 atoms): 1,608 to 2,473 s each on 4 vCPUs (AMD EPYC).", "r²SCAN relaxation of the glass in our DFT code, 6 runs (87 atoms): 138 to 310 s each on 16 vCPUs (AMD EPYC, Intel Xeon).", "levels of the glass in our DFT code, once with HSE06 and twice with dielectric-dependent PBE0, 6 runs (87 atoms): 218 to 367 s each on 16 vCPUs (AMD EPYC, Intel Xeon).", "melt and quench of the insulator on the channel with PET-MAD, 10 runs (267 atoms): 582 to 2,076 s each on 16 vCPUs (AMD EPYC, Intel Xeon).", "r²SCAN relaxation of the stack in our DFT code, 10 runs (363 atoms): 183 to 547 s each on 16 vCPUs (Intel Xeon)."]}